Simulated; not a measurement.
{"formula": "Na3LaHo2Se6", "space_group": "C2/m", "property": "Bader charges", "method": {"name": "r²SCAN+rVV10, with Bader's analysis of the density", "program": "our DFT code", "known_error": "In our tests on ten compounds of lanthanides with 4f in the core, our DFT code's charge on the lanthanide was 0.03 to 0.08 e higher than VASP's, and no other element's differed by more."}, "notes": ["A Bader charge is not an oxidation state: in a salt it's usually smaller, and in an alloy it also counts how the atoms share the space.", "Our own script averages the atoms' charges, and gives any maximum of the density on a bond between two like atoms of a non-metal or metalloid to those atoms.", "The remaining notes are on the crystal's structure and ground state.", "Ho is calculated as trivalent, with its 4f electrons held in the core, so their moment and levels are left out. Its PAW file is pslibrary's, regenerated with an added f projector that was set by agreement with VASP.", "The gap in r²SCAN+rVV10 is usually too narrow, but the 4f levels that are left out, above all Pr's and Tb's, can really lie inside a wide gap, and make the real one narrower still."], "values": {"mean_charges_e": {"Na": 0.86, "La": 1.84, "Ho": 1.9, "Se": -1.37}, "mean_basin_volumes_Å3": {"Na": 9.6, "La": 21.5, "Ho": 16.1, "Se": 38.0}}, "structure": {"cell": {"a": 7.228, "b": 12.527, "c": 7.27, "beta": 109.43}, "sites": [["Na", "2a", 0, 0, 0], ["Na", "4g", 0, 0.3354, 0], ["La", "2d", 0, 0.5, 0.5], ["Ho", "4h", 0, 0.167, 0.5], ["Se", "4i", 0.2317, 0, 0.7355], ["Se", "8j", 0.2481, 0.1735, 0.2654]], "relaxed_in": "r²SCAN+rVV10", "starting_structure": "a calculated one from the Alexandria database"}, "ground_state": {"method": "r²SCAN+rVV10", "program": "our DFT code", "energy_above_hull_meV_per_atom": 8, "magnetic_order_without_4f_moments": "none"}, "run_times": {"this_property": ["Our DFT code, r²SCAN+rVV10 single point with Bader charges (12 atoms, 5×5×5 k-mesh): 47 s on 16 vCPUs (Intel Xeon)."]}}